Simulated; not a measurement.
{"formula": "Ca2ZnIn5", "space_group": "I4/mmm", "property": "Bader charges", "method": {"name": "r²SCAN, with Bader's analysis of the density", "program": "our DFT code", "known_error": "In our tests on over 100 crystals, our DFT code's and VASP's mean charges of an element differed by 0.01 e in the median, and by about 0.3 e at most, in perchlorates, where our DFT code's match a calculation with all the electrons."}, "notes": ["A Bader charge is not an oxidation state: in a salt it's usually smaller, and in an alloy it also counts how the atoms share the space.", "Our own script averages the atoms' charges, and gives any maximum of the density on a bond between two like atoms of a non-metal or metalloid to those atoms.", "Electrons between the atoms, as in an electride, count as an atom's unless the density has a maximum there."], "values": {"mean_charges_e": {"Ca": 1.29, "Zn": -0.38, "In": -0.44}, "mean_basin_volumes_Å3": {"Ca": 14.2, "Zn": 23.8, "In": 28.8}}, "structure": {"cell": {"a": 6.511, "c": 9.255}, "sites": [["Ca", "4c", 0, 0.5, 0], ["Zn", "2a", 0, 0, 0], ["In", "2b", 0, 0, 0.5], ["In", "8f", 0.25, 0.25, 0.25]], "relaxed_in": "r²SCAN", "starting_structure": "a calculated one from the Alexandria database"}, "ground_state": {"method": "r²SCAN", "program": "our DFT code", "energy_above_hull_meV_per_atom": 108, "magnetic_order": "none"}, "run_times": {"this_property": ["Our DFT code, r²SCAN single point with Bader charges (8 atoms, 8×8×8 k-mesh): 13 s on 4 vCPUs (AMD EPYC)."]}}